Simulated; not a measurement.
{"formula": "KWCl6", "space_group": "C2/c", "property": "magnetic ground state among collinear orders", "method": {"name": "r²SCAN+U+rVV10 (U = 3 eV on W)", "program": "dft", "known_error": "On oxides and halides with a U in our tests, it told rightly whether a magnet has a net moment or is an antiferromagnet in 158 of 184, missed measured ordered moments by 0.3 μB on average, and gave an order to 10 of 11 that really have none. Its competing phases and elements may have used any of our builds. Put on one zero, their energies agreed within 0.13 meV per atom in nine of ten, but about one magnetic run in fifty ended in another state."}, "notes": ["The moments are spins alone, and a site's is that within a sphere whose radius is about 0.4 of its atom's shortest bond. That holds only a third to three quarters of a 4d or 5d ion's spin.", "The values with spin–orbit coupling rest on a further run, with no atom moved and the spins started along c. All the others leave it out.", "The magnetic orders were compared without spin–orbit coupling, which is strong on W, and can change which is lowest.", "A U can give moments to a compound with one d electron that really has none, as it does the metal SrVO₃, and VO₂, whose ions really pair."], "caution": "Some of these results are doubtful; see the notes after them.", "values": {"magnetic_order": "antiferromagnetic", "kind_of_order_is_decided_in_this_method": true, "net_moment_μB_per_formula_unit": 0.0, "site_moments_μB": {"W": [0.63, -0.63]}, "with_spin_orbit": {"sizes_of_spin_moments_μB": {"W": 0.61}}, "without_it_on_the_same_k_points": {"sizes_of_spin_moments_μB": {"W": 0.63}}, "list_of_orders": [{"order": "the ground state's order (spins opposed in none of the W–W pairs at 6.38 Å and all at 6.87 Å)", "energy_meV_per_magnetic_atom": -1.1}, {"order": "spins opposed in all of the W–W pairs at 6.38 Å and all at 6.87 Å", "energy_meV_per_magnetic_atom": -0.9}, {"order": "spins opposed in none of the W–W pairs at 6.38 Å and half at 6.87 Å", "energy_meV_per_magnetic_atom": -0.6}, {"order": "spins opposed in half of the W–W pairs at 6.38 Å and half at 6.87 Å", "energy_meV_per_magnetic_atom": -0.5}, {"order": "parallel spins", "energy_meV_per_magnetic_atom": 0}]}, "structure": {"cell": {"a": 9.623, "b": 8.368, "c": 10.903, "beta": 95.78}, "sites": [["K", "4e", 0, 0.5041, 0.25], ["W", "4c", 0.25, 0.25, 0], ["Cl", "8f", 0.0285, 0.1758, 0.9199], ["Cl", "8f", 0.1813, 0.4803, 0.5101], ["Cl", "8f", 0.1899, 0.2024, 0.202]], "relaxed_in": "r²SCAN+U+rVV10 (U = 3 eV on W)", "starting_structure": "a calculated one from the Alexandria database"}, "ground_state": {"method": "r²SCAN+U+rVV10", "program": "dft", "energy_above_hull_meV_per_atom": 0}, "notes_on_the_results": {"notes": ["By their coarse meshes of k-points, the list's energies can be several meV off.", "The crystal's relaxation moved far from the starting structure.", "Spins are parallel out to 6.38 Å, and opposed in all of the W–W pairs at 6.87 Å and in all at 6.90 Å. The spins form alternating (001) layers, 5.4 Å apart. With its spins parallel, the net moment is 1.00 μB per formula unit, which counts the spin outside the spheres too.", "This is the lowest state found from 13 collinear starts. The list's distances and energies, per W, are from rougher runs with fewer k-points, on the structure relaxed from parallel spins. With the full k-points, and relaxed only where that promised a gain, this state lies 1.1 meV per W below parallel spins. Relaxing this order promised next to no gain, so its structure is the one to which the parallel start relaxed. The list leaves out further states, from −0.3 up.", "The electrons with a U may settle in several states, and this is the lowest that a search found in this cell.", "The gap in r²SCAN+U+rVV10 may be too narrow, but a U on Mo or W can also open a gap in a crystal that is really a metal."]}}